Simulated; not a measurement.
{"formula": "W7MoSe16", "space_group": "P-6m2", "property": "point defect", "of": {"defect": "Se on W's site", "site": ["W", "3k", 0.8327, 0.1673, 0.5]}, "method": {"name": "r²SCAN+rVV10 supercell at one k-point, searched from several starting structures in PBEsol, corrected for its size, and set against HSE06's band edges", "program": "VASP 6.6.1, with our DFT code for the band edges and the permittivity, and pydefect 0.10.1 for the correction", "known_error": "This sort of defect wasn't checked systematically, but donors' levels deeper than 0.1 eV were 0.4 eV from measured ones on average, and anion vacancies' 0.6 eV; formation energies were 0.5 eV off for Schottky and Frenkel pairs, nearly all in halides, and a like calculation of neutral oxygen vacancies was 0.8 eV off."}, "notes": ["Charges from +2 to −2 were calculated, in a supercell of 72 atoms whose images lie 11.4 Å apart. There, at one mean-value k-point, away from Γ, VASP relaxed 20 defect structures with PBEsol, and then, with r²SCAN+rVV10, the best at each charge that the defect held. A relaxation stops, often at its first step in the second functional, once it is predicted to gain under 4 meV more in the first or 8 meV in the second, and that gain is counted. One that runs out of steps may have up to 50 meV left. The size correction (after Kumagai and Oba) uses a static permittivity of 6.4 to 14.8 by axis. Of three sites it is on the one that is lowest at a charge of +2, by 0.00 and 0.00 eV in PBEsol. Its other charges were started only there, and on another site its levels may differ."], "caution": "Some of these results are doubtful; see the notes after them.", "structure": {"cell": {"a": 6.602, "c": 13.143}, "sites": [["W", "1a", 0, 0, 0], ["W", "3j", 0.5, 0.5, 0], ["W", "3k", 0.8327, 0.1673, 0.5], ["Mo", "1d", "1/3", "2/3", 0.5], ["Se", "2g", 0, 0, 0.3737], ["Se", "2h", "1/3", "2/3", 0.1267], ["Se", "6n", 0.5001, 0.4999, 0.3734], ["Se", "6n", 0.8333, 0.1667, 0.1267]], "relaxed_in": "r²SCAN+rVV10", "starting_structure": "an ordered model of a disordered alloy, made by putting other elements into a structure from the Materials Project or the Crystallography Open Database and relaxing it with the learned potential PET-OMat"}, "values": {"host_band_gap_eV": 1.48, "stable_charges": [1, 0, -1, -2], "transition_levels": [{"charges": "+1/0", "above_valence_band_eV": 0.06, "below_conduction_band_eV": 1.42}, {"charges": "0/-1", "above_valence_band_eV": 0.81, "below_conduction_band_eV": 0.67}, {"charges": "-1/-2", "above_valence_band_eV": 1.39, "below_conduction_band_eV": 0.09}], "formation_energy_with_fermi_level_at_valence_band_top_eV": {"+1": 2.85, "0": 2.91, "-1": 3.72, "-2": 5.11}, "formation_energy_with_fermi_level_in_mid_gap_eV": 2.91, "growth_for_these_energies": {"favours_the_defect": "most", "chemical_potentials_from_elements_at_0_K_eV": {"Se": 0.0, "W": -1.84}, "in_equilibrium_with": ["elemental Se", "solid W₂MoSe₆ from our own calculations"]}, "opposite_growth": {"chemical_potentials_from_elements_at_0_K_eV": {"Se": -0.92, "W": 0.0}, "in_equilibrium_with": ["elemental W", "solid W₂MoSe₆ from our own calculations"], "adds_to_formation_energy_eV": 2.76}, "unpaired_electrons": {"+1": 1, "0": 0, "-1": 1, "-2": 0}, "capture_of_a_carrier": {"charge_before": -1, "captures": "hole", "zero_phonon_line_eV": 0.81, "relaxation_energy_eV": 0.03, "mean_phonon_energy_meV": null, "huang_rhys_factor": null, "classical_barrier_to_nonradiative_capture_eV": null, "emission_peak_if_radiative_eV": 0.78, "emission_width_at_300_K_eV": 0.1}}, "ground_state": {"method": "r²SCAN+rVV10", "program": "our DFT code", "energy_above_hull_meV_per_atom": 0, "magnetic_order": "none"}, "notes_on_the_results": {"notes": ["Aligned by the mean electrostatic potential, HSE06's valence-band top lies 0.19 eV below r²SCAN+rVV10's, and its conduction-band bottom 0.20 eV above r²SCAN+rVV10's, whose gap is 1.09 eV with the supercell's settings. These values leave out spin–orbit coupling, which narrows the ground state's gap by 0.07 eV. Unless it is said below, a deep level stays put while those edges move, so its depth changes by that edge's shift.", "At a charge of +1, with one unpaired electron and 71% of the atoms' spin on one Mo and three W, it has 4 Se at 2.53 Å, 1 W at 2.79 Å and 1 Mo at 2.79 Å, where W had 6 Se at 2.53 Å (of which 2 Se are now 3.14 to 3.18 Å away), and lies 0.7 Å off the site. At a charge of 0, it has 4 Se at 2.53 Å, 1 W at 2.78 Å and 1 Mo at 2.78 Å, where W had 6 Se at 2.53 Å (of which 2 Se are now 3.13 to 3.15 Å away), and lies 0.7 Å off the site. At a charge of −1, with one unpaired electron and 65% of the atoms' spin on two W, it has 4 Se at 2.54 Å, 1 W at 2.78 Å and 1 Mo at 2.80 Å, where W had 6 Se at 2.53 Å (of which 2 Se are now 3.13 Å away), and lies 0.7 Å off the site. At a charge of −2, it has 4 Se at 2.52 to 2.55 Å, 1 W at 2.79 Å and 1 Mo at 2.84 Å, where W had 6 Se at 2.53 Å (of which 2 Se are now 3.10 Å away), and lies 0.7 Å off the site.", "At a charge of −1 the defect can capture a hole from the valence-band top, which frees 0.81 eV. The atoms then move, by 0.8 amu^½ Å in mass-weighted distance, and give 0.03 eV to phonons, so the emission peaks at 0.78 eV. They relax too little within the cell for the phonons' energy to be told from noise, but by a classical estimate the band is 0.10 eV wide at half its height at 300 K. As it came, that energy is 26 meV, for a Huang–Rhys factor of 1.2, which is only for information. The two states' parabolas cross 4.7 eV up, which is the classical barrier to capture without light. Any error in HSE06's gap passes into these energies. With so little relaxation the barrier can't be told from noise either. In our tests in GaN, this method's emission peaks were 0.15 to 0.9 eV too low.", "That near the conduction-band bottom, and at so high a charge, (−1/−2) may not lie in the gap at all, given the error of the correction for the cell's size.", "With the Fermi level at the valence-band top, the formation energy is 3.97 eV at a charge of +2. By these runs that charge is never stable, and in a larger cell the defect may not keep it.", "The level (+1/0) lies inside r²SCAN's own valence band, and would leave the gap if it moved with that edge to HSE06's. The level (−1/−2) lies inside r²SCAN's own conduction band, and would leave the gap if it moved with that edge to HSE06's. The level (+1/0) lies so near the valence-band top that the charge +1 may not be stable. Only the nearest neighbours are listed, so longer bonds may be left out.", "The remaining notes are on the crystal's structure and ground state.", "At its size, the gap in r²SCAN+rVV10 is typically 20 to 40% too narrow, by our tests, and can be under half the real one."]}, "run_times": {"this_property": ["Our DFT code, r²SCAN single point, 2 runs (24 atoms): 18 s (32 k-points) and 41 s (108 k-points) on 4 vCPUs (AMD EPYC 9R45).", "Our DFT code, r²SCAN single point with band energies (24 atoms, 32 k-points, bands at 40 k-points): 27 s on 16 vCPUs (AMD EPYC).", "Our DFT code, r²SCAN single point with band energies, 3 runs (24 atoms): from 33 s (32 k-points, bands at 8 k-points) to 36 s (75 k-points, bands at 4 k-points) on 4 vCPUs (AMD EPYC), summing to 1.7 min.", "Our DFT code, HSE06 single point with band energies (24 atoms, 32 k-points, bands at 2 k-points): 2.4 min on 32 vCPUs (AMD EPYC).", "Our DFT code, r²SCAN DFPT Γ-point phonons, permittivity and Born charges with their ground state (24 atoms, 75 k-points, further k-points of its own for the field's response): 4.9 min on 16 vCPUs (AMD EPYC).", "pydefect, finite-size charge corrections, 19 runs: 2 to 3 s each on 4 vCPUs (AMD EPYC), summing to 46 s.", "Its runs, timed or not, include those on the perfect crystal, and any on an element, but not those behind its hull of competing phases."]}}